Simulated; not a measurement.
{"formula": "RbHgScF6", "space_group": "P312", "property": "spin–orbit splittings at the band edges", "method": {"name": "r²SCAN with spin–orbit coupling", "program": "dft", "known_error": "In our tests on 11 semiconductors with no atom heavier than tellurium, r²SCAN's split-off energies were typically 5% under the measured ones (in Carrier and Wei, arXiv:cond-mat/0403409), while its gaps are usually too narrow, and its spin splittings have had only one test against measurement (Sakano et al., arXiv:1205.3005)."}, "notes": ["The bands, and so the gap, were made self-consistent with spin–orbit coupling, with no atom moved.", "Coordinates of k are in the reciprocal axes of the conventional cell.", "The remaining notes are on the crystal's structure and ground state.", "The gap of a halide in r²SCAN is typically 25 to 35% too narrow, by our tests.", "With spin–orbit coupling a gap in r²SCAN is usually too narrow, so it needn't be nearer the real one than the gap without."], "structure": {"cell": {"a": 5.906, "c": 5.725}, "sites": [["Rb", "1a", 0, 0, 0], ["Hg", "1d", "1/3", "2/3", 0.5], ["Sc", "1f", "2/3", "1/3", 0.5], ["F", "6l", 0.3966, 0.0354, 0.3028]], "relaxed_in": "r²SCAN", "starting_structure": "a calculated one from the Alexandria database"}, "values": {"r²SCAN_gap_without_the_coupling_eV": 4.01, "r²SCAN_gap_with_the_coupling_eV": 3.86, "valence_top_at": "near k = (0, 0, 0.25)", "conduction_bottom_at": "Γ", "valence_spin_splitting_meV": 27, "conduction_spin_splitting_meV": 0, "conduction_spin_splitting_coefficient_α_eV_Å": "under 0.05"}, "ground_state": {"method": "r²SCAN", "program": "dft", "energy_above_hull_meV_per_atom": 55, "magnetic_order": "none"}, "notes_on_the_results": {"notes": ["Without the coupling, neither edge is a threefold level that lies clear of the other bands, so no split-off energy is given.", "Spins at the valence edge: the band's two branches lie 27 meV apart, with their spins along [0 0 1]. The edge is a valley away from the k-points at which time reversal makes them meet, so it has no linear coefficient. Of such points the band comes nearest to the edge at Γ, 13 meV lower, near which its branches part by 2αk, with α of 0.08 eV Å along [0 0 1] and next to nothing across it.", "Spins at the conduction edge: the band's two branches lie within 1 meV of each other. Near Γ they have no splitting that is linear in k, or one with a coefficient under 0.05 eV Å."]}, "run_times": {"this_property": ["r²SCAN+SOC single point with band energies (9 atoms, 4×4×4 k-mesh, with a search for the band edges over many further k-points): 18 s on 16 vCPUs (Intel Xeon)."]}}